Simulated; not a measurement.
{"formula": "Na2AgIrF8", "space_group": "P2/m", "property": "magnetic ground state among collinear orders", "method": {"name": "r²SCAN", "program": "The DFT code, and the DFT code for spin–orbit coupling, in r²SCAN's locally collinear form", "known_error": "On insulators without a U in our tests, it told rightly whether a magnet has a net moment or is an antiferromagnet in 124 of 135, missed measured ordered moments by 0.4 μB on average, and gave an order to 9 of 22 that really have none. Its competing phases and elements may have used any of our builds. Put on one zero, their energies agreed within 0.13 meV per atom in nine of ten, but about one magnetic run in fifty ended in another state."}, "notes": ["The moments are spins alone, and a site's is that within a sphere whose radius is about 0.4 of its atom's shortest bond. That holds only a third to three quarters of a 4d or 5d ion's spin.", "A label such as F1 counts that element's sites, in the structure's order.", "The values with spin–orbit coupling rest on a further run, with no atom moved and the spins started along c. All the others leave it out.", "The magnetic orders were compared without spin–orbit coupling, which is strong on Ir, and can change which is lowest."], "caution": "Some of these results are doubtful; see the notes after them.", "structure": {"cell": {"a": 4.91, "b": 7.075, "c": 4.923, "beta": 92.19}, "sites": [["Na", "2i", 0, 0.2453, 0], ["Ag", "1g", 0.5, 0, 0.5], ["Ir", "1h", 0.5, 0.5, 0.5], ["F", "2m", 0.2064, 0, 0.201], ["F", "2n", 0.223, 0.5, 0.2129], ["F", "4o", 0.3159, 0.2937, 0.6752]], "relaxed_in": "r²SCAN", "starting_structure": "a calculated one from the Alexandria database"}, "values": {"magnetic_order": "antiferromagnetic", "kind_of_order_is_decided_in_this_method": true, "net_moment_μB_per_formula_unit": 0.0, "site_moments_μB": {"Ag": [0.45, -0.45], "Ir": [0.59, -0.59], "F1": [0.1, -0.1], "F2": [0.06, -0.06], "F3": [0.07, -0.07]}, "with_spin_orbit": {"sizes_of_spin_moments_μB": {"Ag": 0.46, "Ir": 0.18}}, "without_it_on_the_same_k_points": {"sizes_of_spin_moments_μB": {"Ag": 0.46, "Ir": 0.59}}, "list_of_orders": [{"order": "the ground state's order (spins opposed in none of the Ag–Ir pairs at 3.54 Å, half of the Ag–Ag pairs at 4.92 Å, all at 6.83 Å and half at 7.08 Å)", "energy_meV_per_magnetic_atom": -2.8}, {"order": "spins opposed in none of the Ag–Ir pairs at 3.54 Å, half of the Ag–Ag pairs at 4.92 Å, all at 6.83 Å and none at 7.08 Å", "energy_meV_per_magnetic_atom": -2.6}, {"order": "spins opposed in none of the Ag–Ir pairs at 3.54 Å, all of the Ag–Ag pairs at 4.92 Å, none at 6.83 Å and none at 7.08 Å", "energy_meV_per_magnetic_atom": -0.6}, {"order": "parallel spins", "energy_meV_per_magnetic_atom": 0}, {"order": "spins opposed in all of the Ag–Ir pairs at 3.54 Å, half of the Ag–Ag pairs at 4.92 Å, all at 6.83 Å and half at 7.08 Å (0.4 μB on Ir)", "energy_meV_per_magnetic_atom": 20}, {"order": "Ag opposed to Ir (spins opposed in all of the Ag–Ir pairs at 3.54 Å, none of the Ag–Ag pairs at 4.92 Å, none at 6.83 Å and none at 7.08 Å) (0.4 μB on Ir)", "energy_meV_per_magnetic_atom": 24}]}, "ground_state": {"method": "r²SCAN", "program": "The DFT code, and the DFT code for spin–orbit coupling, in r²SCAN's locally collinear form", "energy_above_hull_meV_per_atom": 15}, "notes_on_the_results": {"notes": ["By their coarse meshes of k-points, the list's energies can be several meV off.", "The crystal's structure is within 0.1 Å of space group Cmmm.", "Spins are parallel out to 3.54 Å, and opposed in half of the Ag–Ag pairs at 4.92 Å and in half of the Ir–Ir pairs at 4.92 Å. The spins form alternating (001) layers, 4.9 Å apart.", "This is the lowest state found from 13 collinear starts. The list's distances and energies, per Ag or Ir atom, are from rougher runs with fewer k-points, on the structure relaxed from parallel spins. With the two compared states relaxed and with the full k-points, this state lies 2.7 meV per Ag or Ir atom below parallel spins. The list leaves out further states, from −0.3 up.", "Without a U, the gap in r²SCAN of a compound with moments on an open d shell can be several times too narrow.", "The two runs' gaps are 0.56 eV with the coupling and 0.49 eV without it, and the gap that is given adds that change to the ground state's own. The spins' common axis was held where it started, and another may be lower in energy.", "With spin–orbit coupling, Ir's spin density can point many ways within each atom, and r²SCAN has no unique form for that. The run with it takes the locally collinear form, which follows the spin's direction at each point. The gap and Ir's spin can depend strongly on that choice, and on the code. The projected form, which is the DFT code's default and takes only the spin along one axis, tends to give narrower gaps, and the multicollinear form wider ones. None is known to be the most accurate.", "The integral of the spin density's size, whatever its direction, is 1.90 μB per formula unit with the coupling and 2.10 without it."]}}